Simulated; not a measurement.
{"formula": "BaCuScTe2Se", "space_group": "Cmcm", "property": "barrier to an ion's migration", "of": {"ion": "Cu", "charge": 1, "mechanism": "vacancy", "path": "the easiest"}, "method": {"name": "HSE06 in a supercell, on paths from nudged elastic bands in the learned potential PET-MAD", "program": "The DFT code, with UPET 0.3.1 and ASE 3.30 for the paths", "known_error": "In our tests on 21 barriers of charged defects in insulators, nearly all of them vacancies, HSE06 missed the measured one by 0.16 eV on average and was too low in 17, where r²SCAN missed by 0.13 eV."}, "notes": ["The barrier is the least energy, above the lowest form of one isolated vacancy, at which the hops that were found join into an endless path. The energy to make the vacancy, its binding to other defects, and zero-point motion are left out.", "The supercell has 72 atoms and repeats every 12.7 Å, with the crystal's lattice held. The vacancy is made by removing Cu⁺, against a uniform background charge, so no polaron goes with it. The lattice is r²SCAN+rVV10's, and HSE06's own could give another barrier. Nothing is added to HSE06 for the dispersion forces that the ground state's method has. The potential has no notion of charge, so its own energies may be those of another charge.", "The potential's own figures and the size corrections come from structures that the learned potential PET-MAD relaxed and DFT didn't. The potential was trained on r²SCAN, and has no notion of charge.", "Each energy has its own size correction, for the strain between the defect and its periodic copies, which the potential finds in a cell of 288 atoms.", "HSE06 samples the supercell's whole zone with a mesh of 4 k-points.", "The search follows a limited number of forms and hops, and can miss a lower path.", "Fixed settings of the search for hops, unless a run says otherwise: BFGS relaxes the defect's forms to 0.015 eV/Å or for 150 steps, whichever comes first. Each hop is first relaxed halfway along, in up to 5 of the roomiest ways past the atoms in between. Only hops that may bear on a barrier, and a few more, get a band, by one of those ways. Another way gets one only if its middle lies below that band's top, so a lower way can be missed. A band starts with 5 to 9 images between its ends, and has springs of 1 eV/Å² and the improved tangent. FIRE moves it to 0.3 eV/Å or for 25 steps, and then, with its top image climbing and looser limits for the others, to 0.04 eV/Å or for 80 steps. A band that passes a resting place is split there. A top image that hasn't settled is then moved on its own, by BFGS. A hop is given up if its ends relax to other places, if over 0.12 eV/Å is left on its top image, or if an atom jumps over 2.2 Å between images. In a larger cell BFGS relaxes each form and saddle to 0.01 eV/Å or for 110 steps, with a saddle kept from moving along its unstable mode, or along its band if none is found. It counts as lost there if its fastest atom's distance to one of its 4 nearest neighbours changes by over 0.3 Å. Any band still running 120 minutes into the search is stopped, and so is any relaxation at 180 minutes.", "Fixed settings of the denser bands in PET-MAD: up to 12 hops that still have no saddle, and may decide the easiest path or the barrier that was asked for, get such bands from two starts, and keep the lower. Those have 7 to 35 images between their ends, whatever number the run has set, and springs of 5 eV/Å². FIRE moves them whole for up to 250 steps, and only then do their top images climb, by BFGS. They are given up 220 minutes into the search, and in this potential the search's other two limits on time are 180 minutes longer than usual.", "Fixed settings of DFT's correction of a hop: it takes up to 10 quasi-Newton steps, which start from the potential's force constants and move no atom over 0.2 Å. They end once the next is predicted to change the energy by under 0.02 eV, or 0.06 after the last that is allowed, and that change is added. A saddle whose first forces reach 0.15 eV/Å (rms) is also tested by a step off it, if any step is left. HSE06 takes its own such steps after the semilocal functional's, from that one's geometry and force constants wherever it has settled the cell.", "The values leave out spin–orbit coupling.", "The remaining notes are on the crystal's structure and ground state.", "r²SCAN+rVV10 puts Cu's and Ag's filled d levels too high, so such a compound's gap is typically 0.6 to 1.1 eV too narrow, and can close.", "With spin–orbit coupling a gap in r²SCAN+rVV10 is usually too narrow, so it needn't be nearer the real one than the gap without."], "structure": {"cell": {"a": 4.225, "b": 14.522, "c": 10.556}, "sites": [["Ba", "4c", 0, 0.2656, 0.25], ["Cu", "4c", 0, 0.5277, 0.25], ["Sc", "4a", 0, 0, 0], ["Te", "8f", 0, 0.3652, 0.5535], ["Se", "4c", 0, 0.9393, 0.25]], "relaxed_in": "r²SCAN+rVV10", "starting_structure": "a calculated one from the Open Quantum Materials Database"}, "values": {"barrier_eV": 1.04, "path_crosses_the_crystal": "along a", "hops_calculated_in_DFT": [{"between": "two Cu sites", "length_Å": 4.22, "direction": "along a", "saddle_above_the_lowest_form_eV": 1.04}], "neighbours_of_the_moving_ion": {"at_the_limiting_saddle": "1 Se at 2.33 Å and 4 Te at 2.91 Å", "nearest_other_atom_there": "Sc at 2.92 Å", "nearest_Se_there_had_they_not_moved": "2.03 Å", "nearest_Se_when_it_is_on_its_lattice_site": "2 at 2.47 Å"}, "size_correction_in_the_barrier_eV": 0.0, "by_the_learned_potential_alone": {"barrier_eV": 1.02, "energies_along_the_limiting_hop_without_size_correction_eV": [0.0, 0.17, 0.36, 0.63, 0.9, 1.02, 0.9, 0.63, 0.36, 0.17, 0.0], "limiting_hop_bows_by_Å": 0.8}}, "ground_state": {"method": "r²SCAN+rVV10", "program": "dft", "energy_above_hull_meV_per_atom": 4, "magnetic_order": "none"}, "notes_on_the_results": {"notes": ["For comparison, r²SCAN+rVV10 by the DFT code puts the limiting saddle 1.06 eV above the same form of the vacancy, with the same correction for the cell's size, where HSE06 has 1.04. r²SCAN+rVV10's forces were already small for the vacancy and the saddle, which it left as the potential had relaxed them.", "On the vacancy as the potential had relaxed it, HSE06 found forces of 0.11 eV/Å (rms), and took 1 step, which moved atoms by up to 0.03 Å. On the saddle as the potential had relaxed it, HSE06 found forces of 0.12 eV/Å (rms), and took 1 step, which moved atoms by up to 0.04 Å.", "Of 2 candidate hops, the potential has a finished band for each. With no correction for the cell's size, it has the limiting hop's top at 1.02 eV. The lowest hop that this calculation left to the potential is one of 5.34 Å in the bc plane, with its top at 2.23 eV.", "In the supercell the potential has 1.02 eV for the saddle that limits its own easiest path, and on the same structures, with no atom moved, a second potential, PET-OMat, has 0.96 eV."]}, "run_times": {"this_property": ["HSE06 single point (12 atoms, 24 k-points): 16 s on 16 vCPUs (AMD EPYC).", "HSE06 single point, 4 runs (71 atoms, 4 k-points, charged cell): 82 s to 2.1 min each on 32 vCPUs (AMD EPYC), summing to 7.6 min.", "r²SCAN+rVV10 single point (12 atoms, 24 k-points): 14 s on 4 vCPUs (AMD EPYC).", "r²SCAN+rVV10 single point, 2 runs (71 atoms, 4 k-points, charged cell): 21 to 23 s each on 16 vCPUs (AMD EPYC).", "The learned potential PET-MAD, relaxations and nudged elastic bands for a vacancy's hops, then single points of the smaller cell in PET-OMat (71 atoms, at least 2 paths, minima and saddles relaxed again with 287 atoms): 2.1 min on 16 vCPUs (AMD EPYC).", "The learned potential PET-MAD, finite-difference Hessian to precondition DFT's steps, 2 runs (71 atoms): 55 s each on 4 vCPUs (AMD EPYC).", "Together these used 5.0 vCPU-hours."]}}